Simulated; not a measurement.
{"formula": "Cd2ScPaO6", "space_group": "R3", "property": "electric field gradients and quadrupole couplings", "method": {"name": "r²SCAN", "program": "dft", "known_error": "In our tests on 74 crystals, 83 quadrupole couplings of various elements lay typically 10% from the measured ones, and within 25% four times in five, though small ones can be far off."}, "notes": ["The gradients are for atoms at rest. Vzz is the tensor's principal value of largest size. A coupling is the size of eQVzz/h, for the isotope's tabulated quadrupole moment Q (Stone, IAEA, INDC(NDS)-0833, 2021). A site's number counts its element's sites in the structure's order. The gradients are calculated with harder PAW data than usual, which can change the gradients at elements other than Pa by about a tenth.", "Spin–orbit coupling is left out, which can move the gradients at and beside Pa. In our tests it moved some heavy elements' by next to nothing, and Bi's in Bi₂Se₃ by over half.", "The remaining notes are on the crystal's structure and ground state.", "Few compounds of Pa have been made, so a missing competing phase is likelier than usual.", "Where empty 5f levels set the gap, that in r²SCAN can be far narrower than a hybrid functional's, and we haven't tested it against measurement."], "values": {"sites": {"Cd1": {"Vzz_1e21_V_per_m2": 9.47, "asymmetry": 0.0}, "Cd2": {"Vzz_1e21_V_per_m2": 10.9, "asymmetry": 0.0}, "Sc": {"Vzz_1e21_V_per_m2": 0.38, "asymmetry": 0.0, "isotope": "45Sc", "quadrupole_coupling_size_MHz": 2.0, "highest_NQR_line_MHz": 0.429}, "Pa": {"Vzz_1e21_V_per_m2": 3.85, "asymmetry": 0.0, "Vzz_axis": "along c"}, "O1": {"Vzz_1e21_V_per_m2": 3.24, "asymmetry": 0.2, "isotope": "17O", "quadrupole_coupling_size_MHz": 2.0, "highest_NQR_line_MHz": 0.596}, "O2": {"Vzz_1e21_V_per_m2": 3.23, "asymmetry": 0.31, "isotope": "17O", "quadrupole_coupling_size_MHz": 2.0, "highest_NQR_line_MHz": 0.589}}}, "structure": {"cell": {"a": 5.637, "c": 14.814}, "sites": [["Cd", "3a", 0, 0, 0], ["Cd", "3a", 0, 0, 0.5003], ["Sc", "3a", 0, 0, 0.2207], ["Pa", "3a", 0, 0, 0.7204], ["O", "9b", 0.0532, 0.3446, 0.2926], ["O", "9b", 0.0568, 0.7005, 0.7946]], "relaxed_in": "r²SCAN", "starting_structure": "a calculated one from the Alexandria database"}, "ground_state": {"method": "r²SCAN", "program": "dft", "energy_above_hull_meV_per_atom": 51, "magnetic_order": "none"}, "run_times": {"this_property": ["r²SCAN single point with electric field gradients (10 atoms, 7×7×7 k-mesh, 800 eV cutoff): 79 s on 4 vCPUs (Intel Xeon)."]}}